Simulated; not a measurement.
{"fragment": "Rh", "formula": "Rh", "covered_by": "AlF*, 10 in the cell, or 9.9 a nm²", "face": "Rh(111)", "about": "Part of a network of reactions for the thermal atomic layer deposition of Rh on itself. The slab was cut from the crystal at rev-vdW-DF2's lattice (a = 3.811 Å), and is 6.6 Å thick, with its lowest 50% of atoms held. In rev-vdW-DF2's tests of this slab with Cl, CO and an adatom, a finer k-mesh than the energies' moved an energy of adsorption by up to 0.01 eV (0.6%), a wider cell (where the site was the same) by 0.04 eV (2.1%), and more held layers by 0.06 eV (3.0%), where the percentages are of those energies' mean size. The clean slab has no moment in rev-vdW-DF2, but r²SCAN+rVV10 has a magnetic state that is 3 meV an atom lower, which isn't used.", "method": "Plane-wave PAW DFT in our DFT code. rev-vdW-DF2 made the structures and vibrations, from starts that learned potentials proposed, and r²SCAN+rVV10, optB88-vdW and RPBE are single points on those structures. optB88-vdW is close kin to rev-vdW-DF2, so their agreement shows little. RPBE has no dispersion, so it binds large fragments too weakly, to the slab and to each other. A star marks what is adsorbed. Energies are electronic, with no zero-point energy unless they say so. PET-MAD ran with D3 dispersion. The slab is Rh64, with its lowest 32 atoms held, in a cell of 1.01 nm² by 22.5 Å, with a dipole correction. Its k-mesh is 2×2 shifted for structures and 3×3 shifted for energies, which are extrapolated from a Gaussian smearing of 0.2 eV. Each energy had a search for lower electronic states. rev-vdW-DF2's also tested for a magnet, and the other methods have spin only where it found one. In a bond or a structure the slab's atoms are marked (s) and the layer's (l), and z is from the slab's highest atom under the layer alone. Atoms count as bonded within 1.22 times the sum of their covalent radii plus 0.1 Å, and hollows of different stacking aren't told apart. Wavenumbers are with the slab held still, so by the reduced mass the stretch of a bond to one of its atoms is too low, by up to about half where that atom is much the lighter. The layer is held still too, so the stretch of a heavy atom's bond to one of its light atoms can be several times too low. The layer's copies are spectators, and whatever the equation names is added to them. Every structure has that same count, which stay whole on the slab but are arranged anew, and its energy is taken against the layer alone, as its own search arranged it, which needn't be the lowest way. What is added can squeeze the spectators into the rest of a small cell, which can cost more than on a wide face at this coverage. Only a metal atom that is added, bare or in a complex, may bond to spectators, and not if one of its ligands is their like. Any other bond to one counts as another species, and so as another step. Whether such a layer would form, or last at a process's temperature, isn't tested here.", "the_layer_alone_in_rev-vdW-DF2": {"copies_by_their_bonds": {"Al to 3 Rh": 10}, "contacts_of_bonding_length_between_copies": {"Al–F": 9, "Al–Al": 14}}, "known_errors": ["Against 9 binding energies of H, O and small molecules on Ru, Rh and Ir, derived from measurements, the mean absolute error was 0.33 eV (29% of the mean size) in rev-vdW-DF2, 0.49 (43%) in r²SCAN+rVV10, 0.33 (29%) in optB88-vdW and 0.29 (25%) in RPBE. In rev-vdW-DF2, all of them were too strong. RPBE's error is mostly that of NH₃ and two alkanes, which it binds too weakly or not at all. In rev-vdW-DF2, 7 differences between them of over 0.2 eV (0.61 on average) were 25% off, and 100% had the right sign. So rev-vdW-DF2 missed our pass mark (0.2 eV and 25%, with differences under 50% off and 85% right in sign). Trends between faces are barely tested. No measured case had a halogen, a precursor or a large ligand, or was on Mo or a compound.", "That check is of clean faces. Among spectators only two values were checked, water's binding among O on Ru and CO's barrier to burning among O on Rh (with 0.44 of a layer, against the measured 0.5), and the mean absolute error was 0.18 eV (20% of the mean size) in rev-vdW-DF2, 0.33 (37%) in r²SCAN+rVV10, 0.18 (21%) in optB88-vdW and 0.27 (30%) in RPBE. These are too few for a pass.", "A lower arrangement may exist. A fragment that is no step's reactant has seldom had such a start.", "Of 161 random states and tops on covered faces, a search twice as long from another seed found one lower by over 0.1 eV for 29 (18%), by 1.12 eV at most, and only a higher one for 25. It found one for 1 of the 2 that had none.", "In 14 random cases with no spin in the narrower cells, VASP's r²SCAN+rVV10 gave the saddles' heights over their two ends within 0.008 eV of this program's on average (1.0% of their mean size), and 0.04 eV at worst."], "search": "The learned potential PET-MAD relaxed 72 starts, and then 32 changes to the lowest. Some were set aside, as a spectator broke up (8 starts). Another learned potential relaxed the lowest again. DFT relaxed 3 of the proposed structures.", "reaction": "Rh(solid) → Rh*", "its_energy_eV": {"covered": {"rev-vdW-DF2": -0.4, "r²SCAN+rVV10": -0.33, "optB88-vdW": -0.51, "RPBE": -0.3, "range": "0.21 eV, 55% of their mean size (0.18 eV without RPBE)", "signs": "agree"}, "clean": {"rev-vdW-DF2": 1.55, "r²SCAN+rVV10": 1.62, "optB88-vdW": 1.47, "RPBE": 1.36}}, "rise_from_the_clean_face_eV": {"rev-vdW-DF2": -1.95, "r²SCAN+rVV10": -1.95, "optB88-vdW": -1.98, "RPBE": -1.66, "range": "0.32 eV, 17% of their mean size (0.03 eV without RPBE)", "signs": "agree"}, "in_rev-vdW-DF2": {"bonded": "Rh to 3 Rh; Rh to a spectator's Al (×5)", "bonded_on_the_clean_face": "Rh to 3 Rh", "bonds_to_the_slab_Å": {"Rh1–Rh(s)": [2.62, 2.78, 2.85]}, "bader_charge_e": -1.6, "work_function_eV": {"the_layer_alone": 4.93, "with_it": 5.12}, "wavenumbers_cm-1": "110 152 172", "to_the_nearest_spectators_Å": ["Rh1–Al(l) 2.45", "Rh1–Al(l) 2.54", "Rh1–Al(l) 2.56", "Rh1–Al(l) 2.66", "Rh1–Al(l) 2.77"], "structure_Å": "Rh1 0.00 0.00 2.05; Rh(s) 1.03 -0.70 -0.26; Rh(s) -0.32 1.65 -0.17; Rh(s) -1.67 -0.63 -0.17; Al(l) 2.44 0.03 1.78; Al(l) 0.96 -2.35 1.82; Al(l) -1.76 1.86 1.91; Al(l) 1.08 2.42 1.78; Al(l) -1.75 -2.12 1.75"}, "run_times": ["a search for a fragment's layers with the learned potential PET-MAD (104 atoms): 2,125 s on 16 vCPUs (AMD EPYC).", "anneals by molecular dynamics, and relaxations with a learned potential, and not DFT (84 atoms): 103 s on one shared H100.", "relaxations with a learned potential, and not DFT, 2 runs (84 to 85 atoms): 1 to 2 s each on one shared H100.", "rev-vdW-DF2 relaxation of a slab in our DFT code, 7 runs (84 to 85 atoms): 53 to 266 s each on 16 vCPUs (AMD EPYC, Intel Xeon).", "rev-vdW-DF2 single point on a slab in our DFT code, with a search for lower electronic states, 3 runs (84 to 85 atoms): 18 to 342 s each on 16 vCPUs (AMD EPYC).", "a search for a fragment's poses with the learned potential PET-MAD (65 atoms): 33 s on 16 vCPUs (AMD EPYC).", "a search for a fragment's poses among spectators with the learned potential PET-MAD (85 atoms): 615 s on 16 vCPUs (Intel Xeon).", "r²SCAN+rVV10 single point on a slab in our DFT code, with a search for lower electronic states, 2 runs (84 to 85 atoms): 157 to 173 s each on 16 vCPUs (AMD EPYC).", "optB88-vdW single point on a slab in our DFT code, with a search for lower electronic states, 2 runs (84 to 85 atoms): 48 to 59 s each on 16 vCPUs (AMD EPYC).", "RPBE single point on a slab in our DFT code, with a search for lower electronic states, 2 runs (84 to 85 atoms): 34 to 57 s each on 16 vCPUs (AMD EPYC).", "rev-vdW-DF2 force constants of an adsorbate by finite differences in our DFT code (85 atoms): 76 s on 16 vCPUs (AMD EPYC)."]}